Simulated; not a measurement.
{"guest": "O", "face": "Al₃Ti(110)", "about": "O on the face and between the atoms under it. That bears on whether it gathers at the face of a growing film of Al3Ti, or is buried in it. The face was cut from the crystal with a = 3.83, c = 8.61 Å, with Al outermost.", "coverage": "4 O atoms in the cell, or 5.7 on each nm². One goes under the face while the others stay on their sites.", "method": "Plane-wave PAW DFT in VASP 6.6.1, with its usual datasets at 450 eV. rev-vdW-DF2 made the structures, from the proposals of the learned potential PET-MAD. RPBE, BEEF-vdW and r²SCAN+rVV10 are single points on those, with all lengths scaled to each one's own lattice. The face is an ideal one, in a small cell with no other defect, and energies are electronic unless they say otherwise. The slab is Al42Ti12, 10.8 Å thick with its lowest 18 atoms held, in a cell of 0.70 nm² by 24.3 Å. Its k-mesh is 3×3 for structures and 4×4 shifted for energies, which are extrapolated from a Gaussian smearing of 0.2 eV, and have a dipole correction. The slab's runs have no spin, and each state was tested for a magnet from one start in rev-vdW-DF2. Against rev-vdW-DF2's, lengths are +1.0% in RPBE, +0.1% in BEEF-vdW, -0.4% in r²SCAN+rVV10. A depth is measured from the surface that a ball of radius 4 Å traces as it rolls over the film's nuclei. An atom is on the face where that is negative, shallow down to 2.15 Å, and deep from there to 5 Å.", "search": "PET-MAD relaxed 64 layers on the lone atom's sites, and DFT 2 of them. The layer is the lowest whose atoms all stay apart and on the face. The atom that goes under is PET-MAD's most weakly bound, among those whose removal moves no other by over 0.9 Å, if there are any. PET-MAD relaxed 480 starts of that atom, on the face and under it, and found 122 minima that leave the other atoms on their sites. DFT relaxed the lowest few of each zone. A zone's state is the lowest that ended there. Any structure in which whole planes of the film had slid was set aside, even if lower, since these values are for the unfaulted film. PET-MAD then tried 96 bands between near minima, and 48 pushes of the atom. A top is the highest saddle that DFT converged on the lowest route that was found between two states, and was followed down on both sides. A route may begin at any site on the face whose depth is less than −0.8 Å, since moves along the face are taken to be easier. A lower state or route may exist, and a hop this near the face needn't have the bulk's barrier. Last, as a test, each buried state with a film atom over 0.6 Å off its clean site was shaken at random, by about 0.08 Å an atom, and relaxed again. One such shake can miss an unstable state.", "known_errors": ["Our check against measurements, mostly quoted ones, had only lone atoms in pure metals, with no halogen and only two on a lattice site. It added the interstitials' zero-point energies. For the deepest H's energy against the enthalpy of solution in the bulk, in 14 cases (H), rev-vdW-DF2 was off by a mean 0.11 eV (24% of their mean size), and by 21% in the changes between them, which met our mark. The first figure is 42% in RPBE, 52% in BEEF-vdW and 23% in r²SCAN+rVV10. For the face's state against the deepest, beside the enthalpy of segregation, in 15 cases (C, S, Si and H), rev-vdW-DF2 was off by a mean 0.29 eV (23% of their mean size), and by 56% in the changes between them, which missed our mark. The first figure is 25% in RPBE, 25% in BEEF-vdW and 30% in r²SCAN+rVV10. Those on a lattice site were off by 0.70 eV (50%) and 0.75 eV (79%), against measurements that we had marked beforehand as weak.", "For the barriers against measured ones, most of which are of diffusion in the bulk and were set beside the inner hop's, in 15 cases (C, H, N and O), rev-vdW-DF2 was off by a mean 0.24 eV (18% of their mean size), and by 34% in the changes between them, which missed our mark. The first figure is 17% in RPBE, 19% in BEEF-vdW and 19% in r²SCAN+rVV10.", "In random samples, the differences between a case's states and tops moved by a mean 0.01 eV (1% of their mean size) and at most 0.10 eV, in 174 cases, with two more k-points each way in rev-vdW-DF2. Lone atoms' formation energies then moved by a mean 0.01 eV (1% of their mean size) and at most 0.14 eV, in 171 cases. The Bader charges' grid wasn't tested.", "Our DFT code, a second code with its own datasets, differed on the energies between states and tops by a mean 0.02 eV (1% of their mean size) and at most 0.14 eV, in 122 cases, and in r²SCAN+rVV10 by a mean 0.02 eV (1% of their mean size) and at most 0.15 eV, in 122 cases. It didn't repeat the formation energies.", "On lattice sites, a larger slab moved those differences in rev-vdW-DF2 by a mean 0.11 eV (13% of their mean size) and at most 0.53 eV, in 18 cases, and the formation energies by a mean 0.09 eV (5% of their mean size) and at most 0.59 eV, in 20 cases.", "Between the atoms, a larger slab moved those differences in rev-vdW-DF2 by a mean 0.08 eV (4% of their mean size) and at most 0.37 eV, in 9 cases, and the formation energies by a mean 0.05 eV (4% of their mean size) and at most 0.20 eV, in 9 cases.", "With three times the starts, on the same potential, 1 of 119 states and 1 of 15 tops were new or over 0.05 eV lower."], "states": {"on the face": {"mean_formation_energy_eV": {"from": "H2O less H2, in the gas", "rev-vdW-DF2": -1.85, "RPBE": -1.42, "BEEF-vdW": -1.75, "r²SCAN+rVV10": -1.93, "range": "0.51 eV, 29% of their mean size", "signs": "agree"}, "in_rev-vdW-DF2": {"depth_Å": -1.12, "height_over_the_clean_face's_outermost_atoms_Å": 0.5, "nearest_neighbours_Å": {"Al": [1.8, 1.81, 1.88]}, "nearest_other_guest_Å": 2.73, "bader_charge_e": -1.73, "largest_move_of_a_film_atom_Å": 0.3, "strain_energy_of_the_film_without_its_guests_on_the_structures_mesh_eV": 0.75, "wavenumbers_cm-1": "369 499 539", "it_and_its_neighbours_Å": "O 0.00 0.00 0.50; Al 0.54 1.69 0.16; Al -1.72 0.43 0.14; Al 0.46 -1.06 -0.99; O 3.49 -1.09 0.69; O 2.27 1.52 0.52; O -2.51 -1.09 0.58"}}, "shallow": {"energy_over_that_on_the_face_eV": {"rev-vdW-DF2": 0.37, "RPBE": 0.41, "BEEF-vdW": 0.36, "r²SCAN+rVV10": 0.39, "range": "0.05 eV, 13% of their mean size", "signs": "agree"}, "in_rev-vdW-DF2": {"depth_Å": 0.34, "height_over_the_clean_face's_outermost_atoms_Å": -0.81, "nearest_neighbours_Å": {"Al": [1.83, 1.89, 1.99], "Ti": [2.02]}, "nearest_other_guest_Å": 2.71, "bader_charge_e": -1.7, "largest_move_of_a_film_atom_Å": 0.65, "strain_energy_of_the_film_without_its_guests_on_the_structures_mesh_eV": 1.07, "wavenumbers_cm-1": "289 398 595", "it_and_its_neighbours_Å": "O 0.00 0.00 -0.81; Al -0.44 1.26 0.43; Al -0.55 -1.76 -1.24; Al -0.39 0.80 -2.59; Ti 1.87 -0.52 -1.35; O -2.09 0.80 0.72; O 0.81 -4.27 0.64; O 0.99 1.55 1.33"}}, "deep": {"energy_over_that_on_the_face_eV": {"rev-vdW-DF2": 1.48, "RPBE": 1.6, "BEEF-vdW": 1.64, "r²SCAN+rVV10": 1.64, "range": "0.16 eV, 10% of their mean size", "signs": "agree"}, "in_rev-vdW-DF2": {"depth_Å": 3.24, "height_over_the_clean_face's_outermost_atoms_Å": -3.84, "nearest_neighbours_Å": {"Al": [1.82, 1.87, 1.88], "Ti": [1.97]}, "nearest_other_guest_Å": 4.83, "bader_charge_e": -1.75, "largest_move_of_a_film_atom_Å": 0.46, "strain_energy_of_the_film_without_its_guests_on_the_structures_mesh_eV": 1.25, "wavenumbers_cm-1": "406 425 536", "it_and_its_neighbours_Å": "O 0.00 0.00 -3.84; Al 0.59 -0.93 -2.39; Al 0.48 -0.86 -5.43; Al 0.60 1.78 -3.87; Ti -1.91 0.40 -4.06; O 1.27 0.38 0.81; O -0.01 3.00 0.75; O 4.49 0.39 0.72"}}}, "barriers": {"rates": "By transition-state theory for one atom, at kT/h over the highest in free energy of the top and the two states, with no tunnelling or count of equivalent paths. Only that atom vibrates, harmonically and as in rev-vdW-DF2, with modes under 50 cm⁻¹ raised to that. At a top it has the two modes across its own motion.", "°C": [200, 300, 400], "from the face to the shallow state": {"route": "PET-MAD's route has 2 saddles, of which DFT tried the highest 2. DFT tried the tops of 3 routes.", "inward": {"rev-vdW-DF2_zero_point_change_to_the_top_eV": -0.03, "rev-vdW-DF2_prefactor_at_300_°C_per_s": "8.1e+12"}, "top_in_rev-vdW-DF2": {"height_over_the_clean_face's_outermost_atoms_Å": 0.24, "nearest_neighbours_Å": {"Al": [1.81, 1.85, 1.96]}, "nearest_other_guest_Å": 2.54, "bader_charge_e": -1.7, "largest_move_of_a_film_atom_Å": 0.6, "strain_energy_of_the_film_without_its_guests_on_the_structures_mesh_eV": 1.25, "wavenumbers_cm-1": "376 595", "it_and_its_neighbours_Å": "O 0.00 0.00 0.24; Al 0.01 1.80 0.39; Al -0.09 -0.98 -1.33; Al -1.96 -0.01 0.22; O -1.78 1.76 0.60; O 1.17 -3.27 0.62; O 1.33 2.41 1.30"}, "minima_on_its_two_sides_in_rev-vdW-DF2": {"outer": {"is": "on the face", "depth_Å": -0.87, "eV_against_the_top_on_the_structures_mesh": -0.19}, "inner": {"is": "with a further guest on another site", "depth_Å": -0.45, "eV_against_the_top_on_the_structures_mesh": -0.64}}}, "from the shallow state to the deep state": "Unknown, which doesn't show that it's high. The search with the potential found no route."}, "doubts": ["Some of these results are doubtful; see the notes after them."], "notes_on_the_results": {"doubts": ["The state on the face isn't the lowest that was found. A structure with a further guest on another site lies 0.09 eV lower, in rev-vdW-DF2 on the structures' mesh, and such structures weren't sought for themselves.", "The top before the shallow state has a minimum on its inner side that lies 0.30 eV under that side's state, so the barrier from there is that much higher."]}, "run_times": ["rev-vdW-DF2 single points on a crystal at several volumes in VASP (4 atoms): 546 s on 16 vCPUs (AMD EPYC).", "RPBE single points on a crystal at several volumes in VASP (4 atoms): 60 s on 16 vCPUs (AMD EPYC).", "BEEF-vdW single points on a crystal at several volumes in VASP (4 atoms): 553 s on 16 vCPUs (AMD EPYC).", "r²SCAN+rVV10 single points on a crystal at several volumes in VASP (4 atoms): 242 s on 16 vCPUs (AMD EPYC).", "a search with the learned potential PET-MAD, 8 runs (54 to 58 atoms): 16 to 1,589 s each on 16 vCPUs (AMD EPYC, Intel Xeon).", "rev-vdW-DF2 relaxation of a slab in VASP, with the learned potential PET-MAD choosing the steps, 13 runs (54 to 58 atoms): 336 to 1,112 s each on 16 vCPUs (AMD EPYC, Intel Xeon).", "rev-vdW-DF2 single point on a slab in VASP, with Bader's charges by critic2, 7 runs (54 to 58 atoms): 405 to 2,041 s each on 16 vCPUs (AMD EPYC, Intel Xeon).", "RPBE, BEEF-vdW and r²SCAN+rVV10 single points on a slab in VASP, 5 runs (54 to 58 atoms): 1,764 to 2,801 s each on 16 vCPUs (AMD EPYC, Intel Xeon).", "rev-vdW-DF2 test for spin in VASP (54 atoms): 953 s on 16 vCPUs (AMD EPYC).", "rev-vdW-DF2 test for spin, force constants of a guest, and single point without it in VASP, 4 runs (58 atoms): 1,263 to 2,915 s each on 16 vCPUs (AMD EPYC, Intel Xeon).", "rev-vdW-DF2 search for a saddle in VASP, with the learned potential PET-MAD choosing the steps, 4 runs (58 atoms): 643 to 1,290 s each on 16 vCPUs (AMD EPYC, Intel Xeon).", "rev-vdW-DF2 relaxations from a saddle's two sides in VASP, with the learned potential PET-MAD choosing the steps (58 atoms): 2,709 s on 16 vCPUs (AMD EPYC).", "rev-vdW-DF2 relaxation of a molecule, and its single points in four functionals, in VASP, 2 runs (2 to 3 atoms): 132 to 209 s each on 16 vCPUs (AMD EPYC)."]}